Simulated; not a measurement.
{"formula": "RbH2PO4", "space_group": "P2_1/c", "property": "Bader charges", "method": {"name": "r²SCAN, with Bader's analysis of the density", "program": "our DFT code", "known_error": "In our tests on over 100 crystals, our DFT code's and VASP's mean charges of an element differed by 0.01 e in the median, and by about 0.3 e at most, in perchlorates, where our DFT code's match a calculation with all the electrons."}, "notes": ["Sites are numbered by element in the order of the structure's list, and are given only where an element's atoms differ by 0.05 e or more.", "A Bader charge is not an oxidation state: in a salt it's usually smaller, and in an alloy it also counts how the atoms share the space.", "Our own script averages the atoms' charges, and gives any maximum of the density on a bond between two like atoms of a non-metal or metalloid to those atoms.", "The remaining notes are on the crystal's structure and ground state.", "The gap in r²SCAN is typically 20 to 30% too narrow, by our tests."], "caution": "The crystal's structure or ground state is in some doubt; see the notes after the results.", "values": {"mean_charges_e": {"Rb": 0.91, "H": 0.67, "P": 3.87, "O": -1.53}, "charges_of_unlike_sites_e": {"O1": -1.53, "O2": -1.53, "O3": -1.56, "O4": -1.5}, "mean_basin_volumes_Å3": {"Rb": 27.0, "H": 1.2, "P": 2.9, "O": 18.3}}, "structure": {"cell": {"a": 7.604, "b": 6.19, "c": 9.521, "beta": 108.13}, "sites": [["Rb", "4e", 0.2694, 0.2351, 0.2905], ["H", "2a", 0, 0, 0], ["H", "2c", 0, 0, 0.5], ["H", "4e", 0.3567, 0.7264, 0.3335], ["P", "4e", 0.2365, 0.7458, 0.0188], ["O", "4e", 0.0821, 0.5923, 0.9289], ["O", "4e", 0.1601, 0.5211, 0.5084], ["O", "4e", 0.3254, 0.6689, 0.1751], ["O", "4e", 0.3943, 0.7439, 0.9439]], "relaxed_in": "r²SCAN", "starting_structure": "a calculated one from the Materials Project"}, "ground_state": {"method": "r²SCAN", "program": "our DFT code", "energy_above_hull_meV_per_atom": 9, "magnetic_order": "none"}, "notes_on_the_results": {"notes": ["The remaining notes are on the crystal's structure and ground state.", "The crystal lies 9 meV per atom above another structure of this formula, one from the Materials Project in space group Fdd2."]}, "run_times": {"this_property": ["Our DFT code, r²SCAN single point with Bader charges (32 atoms, 100 k-points): 18 s on 16 vCPUs (AMD EPYC)."]}}